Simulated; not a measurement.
{"formula": "MgB9N", "space_group": "R-3m", "property": "band gap under pressure", "method": {"name": "r²SCAN, from cells of slightly less and more volume with the shape and atoms relaxed, at 0 K", "program": "dft", "known_error": "In our tests of r²SCAN on nine mostly stiff crystals without moments, the gap's dE/d ln V was on average 1.0 eV from the measured one and its dE/dP 7 meV per GPa, though a soft crystal's error per GPa can be many times that."}, "notes": ["The remaining notes are on the crystal's structure and ground state.", "The gap in r²SCAN is typically 20 to 30% too narrow, by our tests."], "caution": "Some of these results are doubtful; see the notes after them.", "values": {"gap_slope_with_pressure_meV_per_GPa": -4.2, "gap_slope_with_log_volume_eV": 0.91, "least_direct_gap_slope_with_log_volume_eV": 0.79, "hydrostatic_bulk_modulus_GPa": 215}, "structure": {"cell": {"a": 5.478, "c": 19.987}, "sites": [["Mg", "6c", 0, 0, 0.1959], ["B", "18h", 0.1059, 0.8941, 0.5361], ["B", "18h", 0.1078, 0.8922, 0.0676], ["B", "18h", 0.1562, 0.8438, 0.6827], ["N", "6c", 0, 0, 0.3004]], "relaxed_in": "r²SCAN", "starting_structure": "a measured one from the Crystallography Open Database"}, "ground_state": {"method": "r²SCAN", "program": "dft", "energy_above_hull_meV_per_atom": 0, "band_gap_eV": 1.89, "magnetic_order": "none"}, "notes_on_the_results": {"notes": ["With 2% less and more volume (steps of 0.02 in ln V), and the shape and atoms relaxed, the pressure changes by +4.47 and −4.15 GPa, which is a bulk modulus of 215 GPa. Each 1% of volume changes a by 0.30% and c by 0.40%.", "The r²SCAN gap changes by −17 meV when squeezed and by +20 meV when stretched, so dE/d ln V is 0.91 eV and dE/dP is −4.2 meV per GPa.", "The least direct gap changes by −15 meV when squeezed and by +17 meV when stretched, so its dE/d ln V is 0.79 eV and its dE/dP is −3.7 meV per GPa.", "A slope of under 1 eV in the volume is within the method's error, so even its sign is unsure."]}, "run_times": {"this_property": ["r²SCAN relaxation in a fixed cell, 5 runs (22 atoms, 245 k-points): from 8 s (3 steps) to 13 s (2 steps) on 16 vCPUs, summing to 53 s.", "r²SCAN single point with band energies, 3 runs (22 atoms, bands at 21 k-points): from 8 s (108 k-points) to 8 s (4×4×4 k-mesh) on 4 vCPUs (Intel Xeon), summing to 24 s.", "Together these used 16 vCPU-minutes."]}}